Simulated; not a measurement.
{"formula": "Ta8Zn", "space_group": "I4/mmm", "property": "relaxed structure and formation energy", "method": {"name": "r²SCAN", "program": "dft", "known_error": "On alloys and other crystals with few anions or none in our tests, it missed measured formation enthalpies by 0.05 eV per atom and volumes by 1.5% on average. Its competing phases and elements may have used any of our builds. Put on one zero, their energies agreed within 0.13 meV per atom in nine of ten, but about one magnetic run in fifty ended in another state."}, "notes": ["A learned potential took the relaxation's first steps, and DFT finished it. No distortion of lower symmetry was looked for, except any that an order of spins or orbitals brings, so the crystal may be unstable against one.", "The values with spin–orbit coupling rest on a further run, with no atom moved. All the others leave it out.", "The hull is built from a list of measured and predicted phases of these elements, in the same method. Most of those were relaxed by a learned potential and then loosely by DFT, which in a few left the potential's cell as it was.", "In our tests the cohesive energies of 22 transition metals missed by 0.4 eV per atom on average, and a compound carries its elements' errors in proportion.", "The states at the Fermi level are averaged over about 0.1 eV.", "A label such as Ta1 counts that element's sites, in the structure's order.", "The formation energy is relative to bcc Ta and hcp Zn.", "Our list of phases has no other structure of this formula, so none was compared."], "values": {"formation_energy_eV_per_atom": 0.011, "energy_above_hull_meV_per_atom": 51, "cohesive_energy_eV_per_atom": 7.22, "band_gap_eV": 0.0, "states_at_fermi_level_per_eV_per_atom": 0.89, "unenhanced_sommerfeld_coefficient_mJ_per_K2_per_mol_of_atoms": 2.1, "density_g_per_cm3": 15.82, "volume_Å3_per_atom": 17.65, "magnetic_order": "none", "formation_energy_with_spin_orbit_eV_per_atom": 0.01, "band_gap_with_spin_orbit_eV": 0.0, "states_at_fermi_level_with_spin_orbit_per_eV_per_atom": 0.92, "dimensions_of_bonding": 3, "is_polar": false, "nearest_neighbours_Å": {"Ta–Ta": 2.83, "Ta–Zn": 2.83}, "neighbours": {"Ta1": "2 Zn at 2.83 Å and 12 Ta at 2.83 to 3.42 Å", "Ta2": "13 Ta (8 at 2.83 to 2.87 and 5 at 3.23 to 3.42 Å) and 1 Zn at 3.19 Å", "Zn": "12 Ta (8 at 2.83 and 4 at 3.19 Å)"}, "shortest_distances_of_other_pairs_Å": {"Zn–Zn": 3.42}, "lowest_mixture_of_other_formulas": [{"formula": "Ta", "space_group": "P-42_1m", "share_of_atoms": 0.741, "formation_energy_eV_per_atom": -0.01, "lies_below_the_elements_reference": true, "structure_is_from": "the Materials Project"}, {"formula": "Ta4Zn3", "space_group": "P6/mmm", "share_of_atoms": 0.259, "formation_energy_eV_per_atom": -0.128, "structure_is_from": "Alexandria"}], "energy_above_that_mixture_meV_per_atom": 51}, "structure": {"cell": {"a": 9.636, "c": 3.421}, "sites": [["Ta", "8h", 0.335, 0.335, 0], ["Ta", "8i", 0.3312, 0, 0], ["Zn", "2a", 0, 0, 0]], "relaxed_in": "r²SCAN", "before_relaxation": {"source": "a calculated one from the Alexandria database", "space_group": "I4/mmm", "cell": {"a": 9.708, "c": 3.421}, "sites": [["Ta", "8h", 0.3349, 0.3349, 0], ["Ta", "8i", 0.331, 0, 0], ["Zn", "2a", 0, 0, 0]]}}, "notes_on_the_results": {"notes": ["The relaxed crystal is itself among the listed phases, one from Alexandria.", "No lower state came from starting with parallel or opposed spins."]}, "run_times": {"relaxation_and_ground_state": ["The learned potential PET-MAD, first guess at the structure, which DFT may not use (9 atoms): 11 s on 4 vCPUs (AMD EPYC).", "r²SCAN single point, 10 runs: from 7 s (9 atoms, 192 k-points, light settings) to 26 s (9 atoms, 192 k-points, spin-polarised, light settings) on 4 vCPUs (AMD EPYC), summing to 2.7 min.", "r²SCAN single point (18 atoms, 96 k-points, spin-polarised, light settings): 15 s on 16 vCPUs (AMD EPYC).", "r²SCAN relaxation, 2 runs (9 atoms): 7 s (648 k-points, 4 steps) and 10 s (375 k-points, 5 steps) on 16 vCPUs (AMD EPYC).", "r²SCAN single point with band energies (9 atoms, 375 k-points, bands at 134 k-points): 9 s on 16 vCPUs (AMD EPYC).", "r²SCAN single point with density of states (9 atoms, 135 k-points, 1,080-point k-mesh for the density of states): 14 s on 4 vCPUs (AMD EPYC).", "r²SCAN+SOC single point with density of states (9 atoms, 135 k-points, 1,080-point k-mesh for the density of states): 23 s on 16 vCPUs (AMD EPYC).", "Together these used 30 vCPU-minutes."]}}